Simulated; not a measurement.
{"formula": "Sc8As3SeS4", "space_group": "R-3m", "property": "optical response and colour of a metal", "method": {"name": "r²SCAN", "program": "dft", "known_error": "In our tests on 21 metals, its reflectance near 633 nm missed the measured one by 4 percentage points in the median, but by 19 to 28 in copper, TiN and AuAl₂, and in an earlier test by 38 in VN."}, "notes": ["The spectrum is that of independent particles, without local fields or spin–orbit coupling. The free electrons' damping isn't calculated, but taken as 0.1 eV. The transitions between bands are smeared by 0.1 eV, and their lifetimes, which would smooth peaks and dips, are left out.", "A reflectance is a flat surface's at normal incidence, and the colour is that of its mirror reflection in daylight. They and ε are means over polarisations. The film is free-standing and has that mean ε, and the sunlight is AM1.5G. The sphere is far smaller than the wavelength, and a value for a range is a mean over photon energy. The dip is the lowest clear local minimum from 390 to 750 nm, and its place is only rough.", "The lowest plasmon is taken as the first energy at which ε₁ rises through zero with an ε₂ under 2, or under 5 if that zero is sharp. The strongest peak of energy loss can lie far higher. Over 8 eV ε₁ often grazes zero, so the plasmon can be many eV wide, and another zero could have counted. Its energy hasn't been tested against measurement."], "values": {"unscreened_plasma_energy_of_free_electrons_eV": 4.22, "polarisation_of_plasmon_and_onset": "none, as they are those of the mean ε", "lowest_plasmon_eV": 18.57, "interband_onset_eV": null, "reflectance_percent": {"450 nm": 25, "550 nm": 24, "633 nm": 21, "650 nm": 20}, "permittivity_at_633_nm": {"ε1": 3.0, "ε2": 4.2}, "dip_in_reflectance": {"wavelength_nm": 680, "reflectance_percent": 19}, "interband_ε2": {"0.5 eV": 31, "0.75 eV": 9.9, "1 eV": 4.6, "1.25 eV": 2.8, "1.5 eV": 2.7, "2 eV": 4.2, "3 eV": 6.2, "5 eV": 7.3}, "colour_CIELAB": {"L*": 56, "a*": -4, "b*": -3, "C*": 5}, "sunlight_absorbed_by_an_opaque_piece_percent": 52, "daylight_through_a_10_nm_film_percent": 60, "width_of_hyperbolic_range_eV": 0.0, "absorption_of_a_small_sphere_in_water_um2_per_um3": {"400 to 700 nm": 16, "700 to 1350 nm": 21}, "mean_interband_ε2_from_800_to_2500_nm": 7.5}, "structure": {"cell": {"a": 7.563, "c": 18.488}, "sites": [["Sc", "6c", 0, 0, 0.2506], ["Sc", "18h", 0.1624, 0.8376, 0.0804], ["As", "9d", 0.5, 0, 0.5], ["Se", "3b", 0, 0, 0.5], ["S", "3a", 0, 0, 0], ["S", "9e", 0.5, 0, 0]], "relaxed_in": "r²SCAN", "starting_structure": "a calculated one from the Alexandria database"}, "ground_state": {"method": "r²SCAN", "program": "dft", "energy_above_hull_meV_per_atom": 15, "magnetic_order": "none"}, "notes_on_the_results": {"notes": ["The free electrons' plasma energy is 4.22 eV (4.2 across c and 4.3 along c). The mean ε₁ first rises through zero at 1.70 eV, but with an ε₂ of 3.1 that is too damped to count as a plasmon. With such a loss a zero counts only if its width is under a fifth of its energy, and this one's width is 0.42 eV. The lowest zero that is sharp, or has little loss, is the plasmon at 18.57 eV.", "Up to 8 eV, the mean ε₂ of the transitions between bands has a local peak of 8.2 at 5.3 eV. It is already over 1 at 0.3 eV, the lowest energy that is looked at, so no onset is given. A clear window, in which it stays under 1 just above the plasmon, is looked for only where the plasmon lies under 5 eV.", "Between 0.5 and 5 eV, a small sphere of it in water absorbs with its most prominent peak at 1.49 eV, where its cross-section for each volume is 50 μm² per μm³ and ε is −3.6 + 3.1i for the polarisation that absorbs most. The sphere's plasmon needs ε₁ near −3.5 and a small ε₂."]}, "run_times": {"this_property": ["r²SCAN single point with independent-particle optics (16 atoms, 6×6×6 k-mesh, 218 bands, k·p interpolation between the k-points): 3.2 min on 4 vCPUs (AMD EPYC)."]}}